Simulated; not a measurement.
{"formula": "In3Sb5O12", "space_group": "I-43m", "property": "electric field gradients and quadrupole couplings", "method": {"name": "r²SCAN", "program": "dft", "known_error": "In our tests on 74 crystals, 83 quadrupole couplings of various elements lay typically 10% from the measured ones, and within 25% four times in five, though small ones can be far off."}, "notes": ["The gradients are for atoms at rest. Vzz is the tensor's principal value of largest size. A coupling is the size of eQVzz/h, for the isotope's tabulated quadrupole moment Q (Stone, IAEA, INDC(NDS)-0833, 2021). A site's number counts its element's sites in the structure's order.", "Spin–orbit coupling is left out, which can move the gradients at and beside In and Sb. In our tests it moved some heavy elements' by next to nothing, and Bi's in Bi₂Se₃ by over half.", "The remaining notes are on the crystal's structure and ground state.", "The gap in r²SCAN is typically 20 to 30% too narrow, by our tests."], "structure": {"cell": {"a": 10.582}, "sites": [["In", "12d", 0.25, 0.5, 0], ["Sb", "8c", 0.2412, 0.2412, 0.2412], ["Sb", "12e", 0.2836, 0, 0], ["O", "24g", 0.1027, 0.1027, 0.4028], ["O", "24g", 0.138, 0.138, 0.6607]], "relaxed_in": "r²SCAN", "starting_structure": "a calculated one from the Materials Project"}, "values": {"sites": {"In": {"Vzz_1e21_V_per_m2": -11.6, "asymmetry": 0.0, "isotope": "115In", "quadrupole_coupling_size_MHz": 216, "highest_NQR_line_MHz": 36.1}, "Sb1": {"Vzz_1e21_V_per_m2": -34.5, "asymmetry": 0.0, "Vzz_axis": "along ⟨111⟩", "isotope": "121Sb", "quadrupole_coupling_size_MHz": 453, "highest_NQR_line_MHz": 136}, "Sb2": {"Vzz_1e21_V_per_m2": -36.4, "asymmetry": 0.23, "Vzz_axis": "along ⟨100⟩", "isotope": "121Sb", "quadrupole_coupling_size_MHz": 478, "highest_NQR_line_MHz": 142}, "O1": {"Vzz_1e21_V_per_m2": -7.41, "asymmetry": 0.74, "isotope": "17O", "quadrupole_coupling_size_MHz": 4.59, "highest_NQR_line_MHz": 1.27}, "O2": {"Vzz_1e21_V_per_m2": 7.16, "asymmetry": 0.49, "isotope": "17O", "quadrupole_coupling_size_MHz": 4.43, "highest_NQR_line_MHz": 1.27}}}, "ground_state": {"method": "r²SCAN", "program": "dft", "energy_above_hull_meV_per_atom": 6, "magnetic_order": "none"}, "notes_on_the_results": {"notes": ["By Löwdin's projections, Sb1's p orbital along the axis of Vzz holds 0.89 electrons, and the two across it 0.53 each on average; Sb2's p orbital along the axis of Vzz holds 0.92 electrons, and the two across it 0.55 each on average. These counts move charge from anions to cations, so they compare only between sites with like neighbours, and to about 0.03 electron. In our tests such counts followed large changes of a gradient, but not always those of about 10%."]}, "run_times": {"this_property": ["r²SCAN single point with electric field gradients (40 atoms, 4×4×4 k-mesh): 41 s on 4 vCPUs (AMD EPYC).", "r²SCAN single point (40 atoms, 4×4×4 k-mesh): 75 s on 4 vCPUs (AMD EPYC).", "Together these used 7.7 vCPU-minutes."]}}